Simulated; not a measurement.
{"formula": "Mg4CdIn3", "space_group": "P4/mmm", "property": "relaxed structure and formation energy", "method": {"name": "r²SCAN", "program": "dft", "known_error": "On alloys and other crystals with few anions or none in our tests, it missed measured formation enthalpies by 0.05 eV per atom and volumes by 1.5% on average. Its competing phases and elements may have used any of our builds. Put on one zero, their energies agreed within 0.13 meV per atom in nine of ten, but about one magnetic run in fifty ended in another state."}, "notes": ["A learned potential took the relaxation's first steps, and DFT finished it. No distortion of lower symmetry was looked for, except any that an order of spins or orbitals brings, so the crystal may be unstable against one.", "The hull is built from a list of measured and predicted phases of these elements, in the same method. Most of those were relaxed by a learned potential and then loosely by DFT, which in a few left the potential's cell as it was.", "The states at the Fermi level are averaged over about 0.1 eV.", "A label such as Mg1 counts that element's sites, in the structure's order.", "The formation energy is relative to hcp Mg, hcp Cd and tetragonal In."], "structure": {"cell": {"a": 3.212, "c": 17.309}, "sites": [["Mg", "2g", 0, 0, 0.1185], ["Mg", "2g", 0, 0, 0.3733], ["Cd", "1c", 0.5, 0.5, 0], ["In", "1d", 0.5, 0.5, 0.5], ["In", "2h", 0.5, 0.5, 0.2465]], "relaxed_in": "r²SCAN", "before_relaxation": {"source": "a calculated one from the Alexandria database", "space_group": "P4/mmm", "cell": {"a": 3.225, "c": 17.637}, "sites": [["Mg", "2g", 0, 0, 0.1201], ["Mg", "2g", 0, 0, 0.3733], ["Cd", "1c", 0.5, 0.5, 0], ["In", "1d", 0.5, 0.5, 0.5], ["In", "2h", 0.5, 0.5, 0.2459]]}}, "values": {"formation_energy_eV_per_atom": -0.123, "energy_above_hull_meV_per_atom": 5, "cohesive_energy_eV_per_atom": 2.01, "band_gap_eV": 0.0, "states_at_fermi_level_per_eV_per_atom": 0.4, "unenhanced_sommerfeld_coefficient_mJ_per_K2_per_mol_of_atoms": 0.94, "density_g_per_cm3": 5.15, "volume_Å3_per_atom": 22.33, "magnetic_order": "none", "dimensions_of_bonding": 3, "is_polar": false, "nearest_neighbours_Å": {"Mg–Cd": 3.06, "Mg–In": 3.16}, "neighbours": {"Mg1": "4 Cd at 3.06 Å, 4 In at 3.17 Å and 4 Mg at 3.21 Å [cuboctahedron]", "Mg2": "8 In at 3.16 Å and 4 Mg at 3.21 Å [cuboctahedron]", "Cd": "8 Mg at 3.06 Å and 4 Cd at 3.21 Å [cuboctahedron]", "In1": "8 Mg at 3.16 Å and 4 In at 3.21 Å [cuboctahedron]", "In2": "8 Mg (4 at 3.16 and 4 at 3.17 Å) and 4 In at 3.21 Å [cuboctahedron]"}, "lowest_mixture_of_other_formulas": [{"formula": "MgIn", "space_group": "P4/mmm", "share_of_atoms": 0.75, "formation_energy_eV_per_atom": -0.136, "structure_is_from": "the Materials Project"}, {"formula": "MgCd", "space_group": "Pmma", "share_of_atoms": 0.25, "formation_energy_eV_per_atom": -0.104, "structure_is_from": "the Materials Project"}], "energy_above_that_mixture_meV_per_atom": 5}, "notes_on_the_results": {"notes": ["Another structure of this formula, one built by analogy with a form of Zr₄CdIn₃, in space group I4/mmm, lies 2 meV per atom below the crystal, which counts as a tie, and has nearly the same volume.", "The relaxed crystal is itself among the listed phases, one from Alexandria.", "No moments survive from a start with parallel spins."]}, "run_times": {"relaxation_and_ground_state": ["The learned potential PET-MAD, first guess at the structure, which DFT may not use (8 atoms): 9 s on 4 vCPUs (Intel Xeon).", "r²SCAN single point, 4 runs (8 atoms): from 9 s (196 k-points, light settings) to 16 s (484 k-points) on 4 vCPUs (Intel Xeon), summing to 51 s.", "r²SCAN relaxation (8 atoms, 256 k-points, 5 steps): 31 s on 4 vCPUs (Intel Xeon).", "r²SCAN relaxation (8 atoms, 484 k-points, 4 steps): 7 s on 16 vCPUs (AMD EPYC).", "r²SCAN single point with band energies (8 atoms, 288 k-points, bands at 145 k-points): 13 s on 16 vCPUs (Intel Xeon).", "Together these used 11 vCPU-minutes."]}}